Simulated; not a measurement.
{"formula": "Ca3Ga2N4", "space_group": "C2/m", "property": "refractive index and optical absorption", "method": {"name": "r²SCAN by independent particles, moved to HSE06's gap, without excitons, local fields, phonons or spin–orbit coupling", "program": "dft", "known_error": "In our tests on 54 crystals with direct gaps over 1.2 eV, it missed the refractive index measured below the gap by 3% on average, while Abbe numbers were about a quarter too high, and absorption near the edge was often only half the measured."}, "notes": ["The onsets share the error of HSE06's gap. In our tests on 150 semiconductors to which it gave 1 to 4 eV, HSE06 missed the measured gap by 0.3 eV on average, and was up to about 1 eV too narrow in ionic ones.", "The remaining notes are on the crystal's structure and ground state.", "The gap in r²SCAN is typically 20 to 30% too narrow, by our tests."], "caution": "The crystal's structure or ground state is in some doubt; see the notes after the results.", "structure": {"cell": {"a": 11.468, "b": 3.413, "c": 8.665, "beta": 130.07}, "sites": [["Ca", "2a", 0, 0, 0], ["Ca", "4i", 0.1781, 0, 0.7915], ["Ga", "4i", 0.3649, 0, 0.6429], ["N", "4i", 0.2401, 0, 0.3488], ["N", "4i", 0.4246, 0, 0.1304]], "relaxed_in": "r²SCAN", "starting_structure": "a calculated one from the Alexandria database"}, "values": {"refractive_index_at_long_wavelengths": 2.31, "electronic_permittivity": 5.32, "refractive_index_at_589_nm": 2.47, "refractive_index_at_589_nm_by_polarisation": {"at 16° from c": 2.32, "along b": 2.47, "at 57° from a": 2.61}, "birefringence_at_long_wavelengths": 0.236, "birefringence_at_589_nm": 0.285, "abbe_number": null, "onset_of_direct_absorption_at_1_per_μm_eV": 2.35, "onset_above_band_gap_eV": 0.23, "onset_of_direct_absorption_at_10_per_μm_eV": 3.54, "direct_absorption_at_589_nm_per_μm": 0, "efficiency_of_an_ideal_solar_cell_0.5_μm_thick_by_direct_absorption_percent": 14.9}, "ground_state": {"method": "r²SCAN", "program": "dft", "energy_above_hull_meV_per_atom": 15, "magnetic_order": "none"}, "notes_on_the_results": {"notes": ["Every transition is moved up by 0.67 eV, which makes the least direct gap 2.12 eV, as in HSE06. That is also its band gap.", "The transition across r²SCAN's least direct gap, at Γ, is weak: its Kane energy 2|p|²/m is 0.91 eV, as a mean over polarisations. The first transition at that point whose mean Kane energy is 1 eV or more lies 0.44 eV higher.", "Some polarisation reaches 1 per μm at 2.15 eV, and at 3.07 eV all of them do, a spread of 0.92 eV. The first polarisation lies along b and the last at 52° from c, 90° apart.", "Up to 9 eV, the mean ε₂, smoothed, has peaks of 4.7 at 4.4 eV and 6.4 at 6.6 eV.", "The mean index rises by 0.1332 from 656 to 486 nm, for an Abbe number of 11.1, which doesn't count, since the crystal absorbs at or near those wavelengths.", "Sunlight (AM1.5G) offers 12.0 mA/cm² above the band gap of 2.12 eV, of which a film 500 nm thick on a mirror, with no reflection at its front, absorbs 8.9. With only the radiative loss of a perfect absorber with that gap, a film's efficiency would be 14.9%.", "The remaining notes are on the crystal's structure and ground state.", "The crystal lies 15 meV per atom above another structure of this formula, a measured one (COD 4323350) in space group C2/c."]}, "run_times": {"this_property": ["HSE06 single point with band energies (9 atoms, 135 k-points, bands at 3 k-points): 19 s on 16 vCPUs (AMD EPYC).", "r²SCAN single point with independent-particle optics, 2 runs (9 atoms, 144 k-points): 12 s (1 k-point for the optics, 28 empty bands) and 4.8 min (44 empty bands) on 4 vCPUs (AMD EPYC).", "Together these used 25 vCPU-minutes."]}}